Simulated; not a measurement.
{"formula": "BaTiTeO6", "space_group": "P-31c", "property": "band gap under pressure", "method": {"name": "r²SCAN, from cells of slightly less and more volume with the shape and atoms relaxed, at 0 K", "program": "dft", "known_error": "In our tests of r²SCAN on nine mostly stiff crystals without moments, the gap's dE/d ln V was on average 1.0 eV from the measured one and its dE/dP 7 meV per GPa, though a soft crystal's error per GPa can be many times that."}, "notes": ["The slopes leave out spin–orbit coupling, which can change them.", "The remaining notes are on the crystal's structure and ground state.", "In a wide-gap oxide of Ti, V, Nb, Ta, Mo or W, the gap in r²SCAN is typically 0 to 15% below the measured edge of absorption, by our tests."], "caution": "Some of these results are doubtful; see the notes after them.", "values": {"gap_slope_with_pressure_meV_per_GPa": 11.6, "gap_slope_with_log_volume_eV": -1.04, "least_direct_gap_slope_with_log_volume_eV": -0.92, "hydrostatic_bulk_modulus_GPa": 89.6}, "structure": {"cell": {"a": 5.233, "c": 11.494}, "sites": [["Ba", "2b", 0, 0, 0], ["Ti", "2c", "1/3", "2/3", 0.25], ["Te", "2d", "2/3", "1/3", 0.25], ["O", "12i", 0.0058, 0.3938, 0.6548]], "relaxed_in": "r²SCAN", "starting_structure": "a calculated one from the Alexandria database"}, "ground_state": {"method": "r²SCAN", "program": "dft", "energy_above_hull_meV_per_atom": 0, "band_gap_eV": 3.05, "band_gap_with_spin_orbit_eV": 3.05, "magnetic_order": "none"}, "notes_on_the_results": {"notes": ["With 2% less and more volume (steps of 0.02 in ln V), and the shape and atoms relaxed, the pressure changes by +1.88 and −1.71 GPa, which is a bulk modulus of 89.6 GPa. Each 1% of volume changes a by 0.18% and c by 0.64%.", "The r²SCAN gap changes by +17 meV when squeezed and by −24 meV when stretched, so dE/d ln V is −1.04 eV and dE/dP is 11.6 meV per GPa.", "The least direct gap changes by +17 meV when squeezed and by −20 meV when stretched, so its dE/d ln V is −0.92 eV and its dE/dP is 10.3 meV per GPa.", "A slope of under 1 eV in the volume is within the method's error, so even its sign is unsure."]}, "run_times": {"this_property": ["r²SCAN relaxation in a fixed cell, 5 runs (18 atoms, 196 k-points): from 7 s (1 step) to 15 s (4 steps) on 16 vCPUs (AMD EPYC), summing to 56 s.", "r²SCAN single point with band energies, 3 runs (18 atoms, 48 k-points, bands at 30 k-points): 17 to 18 s each on 4 vCPUs (AMD EPYC), summing to 53 s.", "Together these used 18 vCPU-minutes."]}}